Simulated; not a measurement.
{"formula": "InGaP2", "space_group": "I-42d", "property": "vacancy", "of": {"defect": "In vacancy", "ends_as": "P on In's site beside a vacancy of P", "charge": 0}, "method": {"name": "r²SCAN supercell, relaxed in a fixed cell", "program": "dft", "known_error": "In 25 pure metals the vacancy's energy was 0.3 eV from the measured one on average and up to 1.1 eV off, and five vacancies other than O's in compounds with a gap were 0.2 to 1.1 eV too low; no alloy or metallic compound was checked, and of magnetic compounds only two oxides, whose O vacancies were 0.3 and 0.9 eV too high."}, "notes": ["It is in a supercell of 64 atoms that repeats every 11.4 Å.", "In the compound the chemical potential of In is at most its element's, and wherever it is lower, the vacancy costs less by as much.", "Only the neutral defect was calculated, though in a crystal with a gap a charged one may cost less.", "The remaining notes are on the crystal's structure and ground state.", "The gap in r²SCAN is typically 20 to 30% too narrow, by our tests."], "caution": "The crystal's structure or ground state is in some doubt; see the notes after the results.", "structure": {"cell": {"a": 5.69, "c": 11.279}, "sites": [["In", "4a", 0, 0, 0], ["Ga", "4b", 0, 0, 0.5], ["P", "8d", 0.2771, 0.25, 0.125]], "relaxed_in": "r²SCAN", "starting_structure": "a calculated one from the Alexandria database"}, "values": {"formation_energy_with_its_atom_put_in_its_element_eV": 4.38, "the_same_with_no_atom_moved_eV": 4.71, "element_as": "tetragonal In (space group I4/mmm)", "change_of_net_moment_muB": 1.0}, "ground_state": {"method": "r²SCAN", "program": "dft", "energy_above_hull_meV_per_atom": 12, "magnetic_order": "none"}, "notes_on_the_results": {"notes": ["Relaxing moves the nearest atoms: 4 P by 0.23 to 2.49 Å inwards. One P atom moves into the empty site and leaves its own, so the defect is an antisite beside a vacancy of P. The distances that shorten by 0.4 Å or more, to under 3.6 Å, are 1 P–P from 4.25 to 2.27 Å, 2 P–P from 4.12 to 2.30 Å, 1 Ga–In from 4.01 to 3.02 Å and 1 Ga–In from 4.02 to 3.12 Å.", "The crystal's gap in r²SCAN is 1.60 eV, and the vacancy leaves 1.0 electrons in it, about 0.8 eV above the valence band, and 1.0 empty states in it, about 1.2 eV above the valence band. Further empty levels lie down to about 0.1 eV under the conduction band.", "A learned potential (PET-OMat) gave DFT its first guess, and found no other low minimum by pushing the atoms around this vacancy. Three further starting structures for DFT had a new bond between two of the vacancy's anions, or one anion moved into the empty site. One of the second kind gave the lowest form. Such a search can miss a still lower form. Also relaxed: the same site from its first guess, 0.26 eV higher (its largest move is P's 0.09 Å); the same site from a starting structure with bonded anions, 0.48 eV higher (its largest move is P's 1.39 Å and its shortest new contact is P–P at 2.31 Å); the same site from a starting structure with bonded anions, 1.18 eV higher (its largest move is P's 0.95 Å and its shortest new contact is P–P at 2.35 Å). Part of that comparison is only on the relaxation's coarser k-points.", "The remaining notes are on the crystal's structure and ground state.", "Learned potentials relaxed some other structures of this formula and put them higher, and DFT didn't calculate them, so one may still be lower."]}, "run_times": {"this_property": ["The learned potential PET-OMat, relaxations of a supercell with a vacancy (63 atoms, 1 defect position): 38 s on 16 vCPUs (AMD EPYC).", "r²SCAN relaxation in a fixed cell, 9 runs (9 k-points): from 26 s (63 atoms, 4 steps) to 21 min (63 atoms, spin-polarised, 5 steps) on 16 vCPUs, summing to 33 min.", "r²SCAN single point, 11 runs (63 atoms, spin-polarised): from 35 s (9 k-points) to 11 min (16 k-points) on 16 vCPUs, summing to 20 min.", "r²SCAN single point, 7 runs: from 9 s (8 atoms, 72 k-points) to 16 min (63 atoms, 9 k-points, spin-polarised) on 4 vCPUs, summing to 29 min.", "Together these used 16 vCPU-hours.", "Its runs, timed or not, include those on the perfect crystal, but not any shared ones behind its element's energy."]}}